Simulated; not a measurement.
{"formula": "Cu2Al2SeS3", "space_group": "C2", "property": "point defect", "of": {"defect": "F on S's site", "site": ["S", "4c", 0.2501, 0.2652, 0.7413]}, "method": {"name": "HSE06 supercell at one k-point, with the atoms held where r²SCAN left them after a search in PBEsol, and corrected for its size", "program": "VASP 6.6.1, with our DFT code for the band gap and the permittivities, and pydefect 0.10.1 for the correction", "known_error": "Twenty donors' levels were 0.13 eV from measured ones on average, but the eight deeper than 0.1 eV were 0.3 off and the worst 1.2."}, "notes": ["Charges from +1 to −1 were calculated, in a supercell of 48 atoms whose images lie 10.0 Å apart. There, at one mean-value k-point, away from Γ, VASP relaxed nine defect structures with PBEsol, and then, with r²SCAN, the best at each charge that the defect held. A relaxation stops, often at its first step in the second functional, once it is predicted to gain under 4 meV more in the first or 8 meV in the second, and that gain is counted. One that runs out of steps may have up to 50 meV left. The size correction (after Kumagai and Oba) uses a static permittivity of 8.1 to 8.4 by axis. Of two sites it is on the one that is lowest at a charge of +1, by 0.02 eV in PBEsol. Its other charges were started only there, and on another site its levels may differ.", "Only the nearest neighbours are listed, so longer bonds may be left out.", "The remaining notes are on the crystal's structure and ground state.", "r²SCAN puts Cu's and Ag's filled d levels too high, so such a compound's gap is typically 0.6 to 1.1 eV too narrow, and can close."], "caution": "Some of these results are doubtful; see the notes after them.", "values": {"host_band_gap_eV": 2.85, "stable_charges": [1, -1], "transition_levels": [{"charges": "+1/-1", "above_valence_band_eV": 2.0, "below_conduction_band_eV": 0.85}]}, "structure": {"cell": {"a": 11.871, "b": 5.365, "c": 5.369, "beta": 116.57}, "sites": [["Cu", "4c", 0.1321, 0, 0.8676], ["Al", "4c", 0.1274, 0.5205, 0.3839], ["Se", "2a", 0, 0.2625, 0], ["S", "2b", 0, 0.7578, 0.5], ["S", "4c", 0.2501, 0.2652, 0.7413]], "relaxed_in": "r²SCAN", "starting_structure": "a calculated one from the Open Quantum Materials Database"}, "ground_state": {"method": "r²SCAN", "program": "our DFT code", "energy_above_hull_meV_per_atom": 5, "magnetic_order": "none"}, "notes_on_the_results": {"notes": ["VASP then ran HSE06 on four of the defect's structures and on the perfect cell, with the atoms held. Those are the states that were stable in r²SCAN or might become so, and the hybrid hasn't tested any other charge. The valence-band top is the perfect cell's highest level, moved by r²SCAN's step from its k-point to the true top, and the gap of 2.8 eV is HSE06's by our DFT code.", "As the Fermi level rises through the gap, the defect's charge goes from +1 to −1. (+1/−1) lies 2.00 eV above the valence-band top and 0.85 eV below the conduction-band bottom. It takes more than one electron at once (negative U), and there the charge 0 lies 0.30 eV higher.", "Counting from the valence-band top, the study from r²SCAN's energies, in the same gap, has (+1/−1) at 2.07 eV.", "At a charge of +1, it has 2 Al at 1.86 Å, where S had 2 Al at 2.27 Å and 2 Cu at 2.30 Å (of which 2 Cu are now 3.55 Å away), and lies 0.8 Å off the site. At a charge of −1, it has 1 Al at 1.75 Å and 1 Cu at 2.39 Å, where S had 2 Al at 2.27 Å and 2 Cu at 2.30 Å (of which 1 Cu is now 2.64 Å away and 1 Al is now 3.07 Å away), and lies 1.0 Å off the site.", "HSE06 often makes so wide a gap too narrow, by a few tenths of an eV or, in the widest, by over 2 eV, so levels may lie further from one edge or both than is given, and one just inside the true gap may be missed."]}, "run_times": {"this_property": ["Our DFT code, r²SCAN single point (8 atoms, 60 k-points): 7 s on 4 vCPUs (AMD EPYC).", "Our DFT code, HSE06 single point with band energies (8 atoms, 60 k-points, bands at 2 k-points): 55 s on 16 vCPUs (AMD EPYC).", "Our DFT code, r²SCAN single point with band energies (8 atoms, 128 k-points, bands at 4 k-points): 12 s on 4 vCPUs (AMD EPYC).", "Our DFT code, r²SCAN DFPT Γ-point phonons, permittivity and Born charges with their ground state (8 atoms, 96 k-points, further k-points of its own for the field's response): 36 s on 16 vCPUs (AMD EPYC).", "pydefect, finite-size charge corrections, 14 runs: 2 to 3 s each on 4 vCPUs, summing to 29 s.", "Its runs, timed or not, include those on the perfect crystal, and the semilocal search for the defect's structures."]}}